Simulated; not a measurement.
{"formula": "CsCoScTe3", "space_group": "Cmcm", "property": "magnetic ground state among collinear orders", "method": {"name": "r²SCAN+rVV10", "program": "dft", "known_error": "On insulators without a U in our tests, it told rightly whether a magnet has a net moment or is an antiferromagnet in 124 of 135, missed measured ordered moments by 0.4 μB on average, and gave an order to 9 of 22 that really have none. Its competing phases and elements may have used any of our builds. Put on one zero, their energies agreed within 0.13 meV per atom in nine of ten, but about one magnetic run in fifty ended in another state."}, "notes": ["The moments are spins alone, and a site's is that within a sphere whose radius is about 0.4 of its atom's shortest bond.", "A label such as Te2 counts that element's sites, in the structure's order.", "The values with spin–orbit coupling rest on a further run, with no atom moved and the spins started along c. All the others leave it out.", "r²SCAN's large moments can open a gap in a chalcogenide or pnictide of Fe, Co or Ni that is really a metal, as FeSe is, though a real gap may also be over twice as wide.", "r²SCAN puts the magnetic metals Cr, Fe and Co too low in energy beside many of their compounds, so this crystal's energy above the hull may be too high."], "caution": "Some of these results are doubtful; see the notes after them.", "structure": {"cell": {"a": 4.201, "b": 16.836, "c": 11.101}, "sites": [["Cs", "4c", 0, 0.2556, 0.25], ["Co", "4c", 0, 0.5354, 0.25], ["Sc", "4a", 0, 0, 0], ["Te", "4c", 0, 0.9435, 0.25], ["Te", "8f", 0, 0.3831, 0.5539]], "relaxed_in": "r²SCAN+rVV10", "starting_structure": "a calculated one from the Alexandria database"}, "values": {"magnetic_order": "antiferromagnetic", "kind_of_order_is_decided_in_this_method": true, "net_moment_μB_per_formula_unit": 0.0, "site_moments_μB": {"Co": [2.2, -2.2], "Te2": [0.03, -0.03]}, "with_spin_orbit": {"sizes_of_spin_moments_μB": {"Co": 2.2}}, "without_it_on_the_same_k_points": {"sizes_of_spin_moments_μB": {"Co": 2.2}}, "list_of_orders": [{"order": "the ground state's order (spins opposed in all of the Co–Co pairs at 4.21 Å, none at 5.69 Å and half at 8.68 Å)", "energy_meV_per_magnetic_atom": -78}, {"order": "spins opposed in all of the Co–Co pairs at 4.21 Å, half at 5.69 Å and half at 8.68 Å", "energy_meV_per_magnetic_atom": -61}, {"order": "spins opposed in all of the Co–Co pairs at 4.21 Å, all at 5.69 Å and half at 8.68 Å", "energy_meV_per_magnetic_atom": -42}, {"order": "spins opposed in none of the Co–Co pairs at 4.21 Å, all at 5.69 Å and none at 8.68 Å", "energy_meV_per_magnetic_atom": -33}, {"order": "parallel spins", "energy_meV_per_magnetic_atom": 0}]}, "ground_state": {"method": "r²SCAN+rVV10", "program": "dft", "energy_above_hull_meV_per_atom": 27}, "notes_on_the_results": {"notes": ["By their coarse meshes of k-points, the list's energies can be several meV off.", "Spins are opposed in all of the Co–Co pairs at 4.20 Å and in none at 5.68 Å. The spins form alternating (110) layers, 4.1 Å apart.", "This is the lowest state found from ten collinear starts. The list's distances and energies, per Co, are from rougher runs with fewer k-points, on the structure relaxed from parallel spins. With the two compared states relaxed and with the full k-points, this state lies 81 meV per Co below parallel spins. The list leaves out further states, from −32 up. In the list, the state at 0 is a metal."]}}